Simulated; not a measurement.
{"film": "amorphous InGaZnO₄", "defect": "an oxygen vacancy", "method": "Plane-wave PAW DFT in VASP 6.6.1, with the potentials In_d, Ga_d_GW, Zn, O and H, at 450 eV, in a periodic amorphous cell of about 72 metal atoms, made self-consistent at the one k-point (¼, ¼, ¼). Each run begins with a rough one in PBEsol, which in a charged cell gives a BRMIX warning, as it starts from neutral atoms. Every run is a single point at a structure that r²SCAN relaxed in our DFT code, in a cell that a learned potential had quenched. A defect's structure is a minimum from a search about one site. It needn't be the lowest there, nor its charge the stable one. The cell has one defect for about 100 O, and a uniform background cancels any charge. Its O are matched to the perfect film's by the least movement, which also names any vacant site, and a distance from the defect is from the nearest of that site and its H. The O K edge is the absorption of X-rays by one O's 1s electron, in the dipole approximation, as the mean of three polarisations. The cell is made self-consistent, without spin, with a whole 1s electron or half of one taken from that O and from the cell, in the meta-GGA r²SCAN or LAK. With that density held, the empty levels are found at four special k-points. A line's energy is its level, plus the cost in total energy of the whole hole in the same functional, plus one constant for each method, which puts crystalline ZnO's highest peak at 537.6 eV, the median of seven published spectra, which span 1.1 eV. Lines are Gaussians, 1 eV wide at half height, and there are no vibrations or excitations of a second electron. Everything is for 528 to 548 eV. The edge is where the cross-section first reaches 0.25 Mb, the mean energy is weighted by it, and a peak is a maximum that stands out by 3% of the highest. An initial-state shift is the depth of r²SCAN's 1s level with no hole, less the mean in the perfect cell. For that, the levels of the half of the atoms that lie furthest from the defect are aligned with the perfect cell's. The O is the hydroxyl's, or at a vacancy the one within 4 Å whose level the vacancy changes most, up or down. It's compared with the O at the same site of the perfect film. A film's spectrum would be the mean over all its O. In, Ga and Zn count as bonded to O within 2.65, 2.35 and 2.5 Å, and to H within 2.45, 2.2 and 2.25, and H to O within 1.3.", "film's_making": "The film is modelled by 8 cubic, periodic and stoichiometric cells of 168 atoms, with no surface and no hydrogen of their own. A learned potential cooled each from a melt, at 10 K/ps from 1,900 to 700 K, at no pressure. r²SCAN relaxed the cells to zero pressure, though a cube keeps a shear stress of about 1 GPa, and aged them: it put a vacancy (neutral, and +2) or a proton at each O, or a hydride beside each metal atom, relaxed, undid that and relaxed again, and kept any form that was over 0.04 eV lower with no O–O or metal–metal bond. A wider search can still find lower ones. A sputtered or ALD film isn't made so, and its structure may differ.", "known_errors": "At three sites in r²SCAN with a whole hole, a 3×3×3 mesh in place of the four k-points changed the cross-section by 1% on average, and moved the edge and peaks by at most 0.1 eV, though a faint peak can come or go. No larger cell was tried, and no second code has repeated a spectrum.", "lab_check": "Six measured peaks of crystalline β-Ga₂O₃, In₂O₃ and Mg(OH)₂ were compared with our nearest ones. On the scale that we had fixed beforehand, from the highest peaks of ZnO and MgO, r²SCAN's with a whole hole were 1.0 eV off on average, or 30% of the peaks' spacing, which misses our bar of 15%. That matched different peaks of MgO, so after seeing the spectra we set the scale here on ZnO alone. On it the miss is 0.5 eV (15%) with a whole hole in either functional, which is no fresh test. Half a hole does as well on the oxides, but gives no separate first peak in the hydroxide. The heights weren't checked, and we found no measured spectrum of a film like these or of a defect.", "series": "O K edges: oxygen vacancies in amorphous InGaZnO₄", "cell": {"name": "cell 2, site 83", "atoms_with_no_defect": "In24 Ga24 Zn24 O96", "side_Å": 12.93, "film's_density_g/cm³": 5.84}, "charge": "0", "metals_about_the_vacant_site_in_the_perfect_film": "InGaZn2", "atoms_within_4_Å_of_the_defect_or_described_below,_by_their_numbers_in_this_cell,_xyz_in_Å": "the vacant site: 0.00 0.00 0.00; In 2: 0.79 -1.43 0.49; Ga 42: -0.27 0.90 1.47; Zn 63: -1.47 1.39 -1.25; O 97: -1.08 2.35 0.56; O 110: -0.15 0.96 -2.64; O 103: 2.65 -0.85 -0.46; Zn 50: 1.73 0.78 -2.11; O 129: 1.72 2.23 -0.86; O 157: -2.60 -0.15 -1.37; O 164: -0.05 -2.90 -0.99; O 104: 1.34 1.50 2.33; O 73: -0.45 -2.54 1.94; O 124: 2.25 -1.27 2.22; O 96: -1.19 1.09 3.10; In 19: -2.05 -2.24 -1.87; In 12: 2.77 2.38 0.91; O 154: -2.96 -2.47 0.03; O 78: 2.26 -0.92 -3.05; In 23: 1.05 -2.60 -2.75; In 3: 0.01 3.91 -0.57; Ga 41: 2.00 0.14 3.44; O 109: -0.74 -1.76 -3.49", "O": "atom 110", "is": "the most changed O within 4 Å", "neighbours_(and_how_many_O_each_metal_has)": "Ga at 1.81 Å (4 O), Zn at 1.96 Å (4 O), Zn at 1.96 Å (4 O)", "from_the_defect_Å": 2.81, "in_the_perfect_film": "Ga at 1.83 Å (4 O), Ga at 1.92 Å (4 O), Zn at 2.12 Å (5 O)", "moved_from_there_Å": 0.54, "initial-state_shift_in_r²SCAN_eV": -0.62, "of_which_the_change_from_the_perfect_film_eV": -0.6, "absorption_in_the_perfect_film": {"cross-section_in_Mb_at_every_0.5_eV_from_528_eV": {"r²SCAN, whole hole": "0.00 0.00 0.00 0.00 0.00 0.01 0.03 0.08 0.19 0.37 0.60 0.80 0.96 1.03 1.08 1.12 0.95 0.82 0.78 0.71 0.66 0.69 0.76 0.80 0.75 0.64 0.50 0.38 0.30 0.25 0.25 0.26 0.28 0.32 0.33 0.34 0.36 0.36 0.32 0.28 0.26", "r²SCAN, half a hole": "0.00 0.00 0.00 0.00 0.00 0.02 0.05 0.10 0.19 0.33 0.47 0.63 0.78 0.90 1.14 1.28 1.17 1.04 0.92 0.86 0.84 0.85 0.95 1.05 1.08 0.91 0.68 0.50 0.39 0.35 0.33 0.33 0.37 0.39 0.39 0.41 0.43 0.40 0.35 0.29 0.30", "LAK, whole hole": "0.00 0.00 0.00 0.00 0.00 0.01 0.04 0.09 0.20 0.38 0.61 0.79 0.93 0.98 1.06 1.12 0.93 0.79 0.75 0.69 0.64 0.67 0.72 0.75 0.71 0.61 0.48 0.38 0.29 0.25 0.24 0.26 0.28 0.31 0.32 0.33 0.35 0.35 0.31 0.27 0.26"}, "peaks_in_eV_(and_Mb)": {"r²SCAN, whole hole": "535.4 (1.13), 539.4 (0.80), 546.3 (0.36)", "r²SCAN, half a hole": "535.4 (1.28), 539.8 (1.09), 545.9 (0.43)", "LAK, whole hole": "535.4 (1.13), 539.4 (0.75), 546.2 (0.35)"}, "edge_eV": {"r²SCAN, whole hole": 532.2, "r²SCAN, half a hole": 532.22, "LAK, whole hole": 532.15}, "mean_energy_eV": {"r²SCAN, whole hole": 538.35, "r²SCAN, half a hole": 538.72, "LAK, whole hole": 538.32}}, "absorption_with_the_defect": {"cross-section_in_Mb_at_every_0.5_eV_from_528_eV": {"r²SCAN, whole hole": "0.00 0.00 0.00 0.00 0.01 0.04 0.09 0.18 0.35 0.63 0.79 0.71 0.62 0.67 0.80 0.87 0.84 0.77 0.65 0.57 0.58 0.67 0.72 0.70 0.73 0.78 0.70 0.53 0.40 0.33 0.32 0.36 0.42 0.47 0.49 0.46 0.42 0.37 0.34 0.35 0.36", "r²SCAN, half a hole": "0.00 0.00 0.00 0.01 0.03 0.06 0.11 0.20 0.32 0.51 0.68 0.72 0.71 0.74 0.81 0.89 0.94 0.89 0.75 0.64 0.67 0.76 0.82 0.86 0.92 0.96 0.90 0.71 0.53 0.43 0.43 0.47 0.52 0.57 0.56 0.52 0.48 0.43 0.42 0.43 0.42", "LAK, whole hole": "0.00 0.00 0.00 0.00 0.01 0.05 0.11 0.20 0.39 0.66 0.76 0.67 0.61 0.69 0.83 0.84 0.79 0.74 0.64 0.56 0.57 0.66 0.67 0.63 0.68 0.74 0.67 0.52 0.39 0.33 0.31 0.36 0.42 0.46 0.47 0.44 0.40 0.35 0.33 0.34 0.35"}, "peaks_in_eV_(and_Mb)": {"r²SCAN, whole hole": "533.0 (0.79), 535.5 (0.87), 538.9 (0.72), 540.5 (0.78), 544.9 (0.49)", "r²SCAN, half a hole": "536.0 (0.94), 540.5 (0.96), 544.6 (0.57)", "LAK, whole hole": "532.9 (0.77), 535.2 (0.86), 538.7 (0.68), 540.5 (0.74), 544.8 (0.47)"}, "edge_eV": {"r²SCAN, whole hole": 531.75, "r²SCAN, half a hole": 531.74, "LAK, whole hole": 531.68}, "mean_energy_eV": {"r²SCAN, whole hole": 538.81, "r²SCAN, half a hole": 539.13, "LAK, whole hole": 538.74}}, "change_from_the_perfect_film_eV": {"edge": {"r²SCAN, whole hole": -0.45, "r²SCAN, half a hole": -0.48, "LAK, whole hole": -0.48}, "mean energy": {"r²SCAN, whole hole": 0.46, "r²SCAN, half a hole": 0.42, "LAK, whole hole": 0.43}}, "run_times": ["r²SCAN ground state, with core levels and field gradients, in VASP, 2 runs (167 to 168 atoms): 1,170 to 1,333 s each on 16 vCPUs (AMD EPYC).", "r²SCAN single point with a core hole, and its absorption at that density, in VASP, 2 runs (167 to 168 atoms): 2,344 to 2,638 s each on 16 vCPUs (AMD EPYC).", "r²SCAN single point with half a core hole, and its absorption at that density, in VASP, 2 runs (167 to 168 atoms): 2,073 to 2,157 s each on 16 vCPUs (AMD EPYC).", "LAK single point with a core hole, and its absorption at that density, in VASP, 2 runs (167 to 168 atoms): 1,869 to 2,788 s each on 16 vCPUs (AMD EPYC, Intel Xeon).", "LAK ground state, with core levels and field gradients, in VASP, 2 runs (167 to 168 atoms): 508 to 1,500 s each on 16 vCPUs (AMD EPYC, Intel Xeon)."]}